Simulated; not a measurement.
{"formula": "Ti4BCl6", "space_group": "P-42_1m", "property": "effective masses", "method": {"name": "r²SCAN+U without spin–orbit coupling or phonons, as the bare bands' conductivity masses, averaged over each edge's carriers at 300 K", "program": "The DFT code and BoltzTraP2 26.3.1"}, "notes": ["A carrier's mass is the harmonic mean over directions.", "The distance to the next band is the least at one k-point, among the states within 0.1 eV of the edge.", "The moments are held in their order, which a real crystal may have lost at 300 K. Another order, even of nearly the same energy, can halve or double a heavy mass.", "Values are capped at 50 mₑ. A heavier mass is only rough, and the interpolation's noise can make it far too light.", "These masses can depend strongly on the U, and with the same U two codes differed by a quarter in one of our tests. Real carriers in such a crystal may hop as small polarons, which are left out.", "The remaining notes are on the crystal's structure and ground state.", "In our tests on five chlorides and bromides, the gap in r²SCAN with a U was up to 1.5 eV too narrow.", "r²SCAN+U can choose the wrong magnetic order, or give one to a crystal that really has none.", "A U can give moments to a compound with one d electron that really has none, as it does the metal SrVO₃, and VO₂, whose ions really pair.", "With a U, an order of the d orbitals can distort a crystal far more than it really does."], "caution": "Some of these results are doubtful; see the notes after them.", "structure": {"cell": {"a": 11.62, "c": 3.464}, "sites": [["Ti", "4e", 0.0882, 0.5882, 0.0062], ["Ti", "4e", 0.3641, 0.8641, 0.5078], ["B", "2c", 0, 0.5, 0.5125], ["Cl", "4e", 0.2053, 0.7053, 0.5001], ["Cl", "8f", 0.0404, 0.2409, 0.9956]], "relaxed_in": "r²SCAN+U (U = 1.4 eV on Ti)", "starting_structure": "a guess, made by putting other elements into another crystal's structure, and relaxing or resizing it with learned potentials"}, "values": {"electron_mass_mₑ": 4.1, "electron_masses_by_direction_mₑ": {"in the ab plane": "over 50", "along c": 1.4}, "electron_density_of_states_mass_mₑ": 7.5, "effective_density_of_conduction_states_at_300_K_per_cm3": 5.1e+20, "distance_to_the_next_conduction_band_of_its_spin_eV": 0.0, "hole_mass_mₑ": 4.0, "hole_masses_by_direction_mₑ": {"in the ab plane": 38, "along c": 1.4}, "hole_density_of_states_mass_mₑ": 6.8, "effective_density_of_valence_states_at_300_K_per_cm3": 4.4e+20, "distance_to_the_next_valence_band_of_its_spin_eV": 0.0}, "ground_state": {"method": "r²SCAN+U", "program": "dft", "energy_above_hull_meV_per_atom": 19, "magnetic_order": "antiferromagnetic"}, "notes_on_the_results": {"notes": ["Electrons: 110 mₑ in the ab plane and 1.39 along c, with a harmonic mean of 4.08. Their density-of-states mass, with all bands and valleys, is 7.46 mₑ. Two bands of one spin meet at the edge, to within 5 meV.", "The real crystal may be a metal, without these band edges.", "The magnetic cell is twice as large as the crystal's primitive cell. That folds the bands, so the next band can be the same one, brought from another wavevector.", "The remaining notes are on the crystal's structure and ground state.", "The crystal's relaxation began in space group Pbam with 22 atoms in the primitive cell, and didn't keep that symmetry.", "The lowest calculated mixture of competing phases rests on the fitted energy of Ti, with which that metal's compounds are usually off by 0.1 eV for each of its atoms, and seldom by over 0.3. Alloys and other metal-rich compounds of Ti are left out in r²SCAN+U, and one of them might lower the mixture."], "on_the_method": {"known_error": "We have no test on magnets or on bands as narrow as its electrons' and holes', whose masses depend strongly on the functional and the U, and whose real carriers often hop as small polarons."}}, "run_times": {"this_property": ["r²SCAN+U single point with band energies, 6 runs (44 atoms, 54 k-points, spin-polarised): from 63 s (bands at 1 k-point) to 25 min (bands at 320 k-points) on 16 vCPUs, summing to 47 min.", "BoltzTraP2, band interpolation and Boltzmann transport (44 atoms, 16 bands, 106 irreducible k-points): 3 s on 4 vCPUs (Intel Xeon).", "Together these used 13 vCPU-hours."]}}